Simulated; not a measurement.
{"formula": "K4HgP2", "space_group": "R-3m", "property": "dielectric response", "method": {"name": "r²SCAN perturbation theory for the field, and r²SCAN+rVV10 finite displacements for the vibrations, at 0 K", "program": "dft", "known_error": "In our tests against measurements, in r²SCAN, electronic permittivities of main-group and closed-shell compounds were typically 4% too high (65 crystals), and static ones under 20 were 4% off (85, mostly measured at room temperature)."}, "notes": ["In our tests on crystals that have gaps under 1.5 eV and no Pb or Bi, the electronic permittivity was up to 40% off.", "The indices and the reflectance, at normal incidence, hold well below the gap and above the vibrations, and the polarisability is by Clausius and Mossotti's relation. A single permittivity is a mean over directions, and the single index and the reflectance follow from the mean electronic permittivity. The principal indices are listed lowest first, and the birefringence is their spread.", "Tensors have x along a and y in the plane of a and b, and a Born tensor is that of the atom at its site's listed position, with a row for each direction of the field. An element's sites are numbered in the structure's order.", "The listed frequencies are harmonic, at Γ and transverse, with each degenerate set given once. Stability away from Γ wasn't calculated.", "The values leave out spin–orbit coupling.", "The remaining notes are on the crystal's structure and ground state.", "The gap in r²SCAN+rVV10 is typically 20 to 30% too narrow, by our tests."], "caution": "Some of these results are doubtful; see the notes after them.", "structure": {"cell": {"a": 5.606, "c": 26.972}, "sites": [["K", "6c", 0, 0, 0.2072], ["K", "6c", 0, 0, 0.3893], ["Hg", "3a", 0, 0, 0], ["P", "6c", 0, 0, 0.0885]], "relaxed_in": "r²SCAN+rVV10", "starting_structure": "a measured one from the Crystallography Open Database"}, "values": {"static_permittivity": 7.56, "electronic_permittivity": 4.46, "ionic_permittivity": 3.1, "refractive_index": 2.11, "principal_refractive_indices": [1.941, 1.941, 2.415], "birefringence": 0.474, "reflectance_below_the_gap": 0.128, "electronic_polarisability_Å3_per_formula_unit": 31.3, "static_permittivity_tensor": [[6.12, 0, 0], [0, 6.12, 0], [0, 0, 10.4]], "electronic_permittivity_tensor": [[3.77, 0, 0], [0, 3.77, 0], [0, 0, 5.83]], "born_charges_e": [{"site": "K1", "mean": 1.06, "tensor": [[0.88, 0, 0], [0, 0.88, 0], [0, 0, 1.41]]}, {"site": "K2", "mean": 0.93, "tensor": [[1.05, 0, 0], [0, 1.05, 0], [0, 0, 0.68]]}, {"site": "Hg", "mean": 0.33, "tensor": [[-0.66, 0, 0], [0, -0.66, 0], [0, 0, 2.32]]}, {"site": "P", "mean": -2.15, "tensor": [[-1.6, 0, 0], [0, -1.6, 0], [0, 0, -3.25]]}], "infrared_active_frequencies_cm-1": [71, 71, 117, 121, 165, 330], "permittivity_that_each_adds": [0.69, 0.33, 0.0, 0.42, 1.24, 0.43], "other_optical_frequencies_cm-1": [52, 81, 117, 124, 157, 335], "highest_polar_longitudinal_frequency_cm-1": 365}, "measured": ["Measured: highest zone-centre phonon 341 cm⁻¹ (powder, far-infrared absorption)."], "ground_state": {"method": "r²SCAN+rVV10", "program": "dft", "energy_above_hull_meV_per_atom": 0, "magnetic_order": "none"}, "notes_on_the_results": {"notes": ["The least direct gap is only 1.36 eV in r²SCAN+rVV10, whose gaps are usually too narrow, so the electronic permittivity and the figures that grow with it may be too large. In our tests r²SCAN's ε∞ was 7% above measurement in GaAs, but 29% in Cu₂O, whose band edge has d states.", "Of the 3.10 that the ions add to the mean permittivity, 1.24 comes from the vibration at 165 cm⁻¹ (kinetic energy 75% P and 24% K), 0.69 from that at 71 cm⁻¹ (77% K and 20% Hg) and 0.43 from that at 330 cm⁻¹ (80% P and 20% Hg). The polar vibrations' mean frequency, weighted by what each adds and taken over inverse squares, is 105 cm⁻¹.", "The lowest optical vibration's kinetic energy is 61% K and 39% P, and the highest one's 100% P.", "The structure's symmetry forbids piezoelectricity."]}, "run_times": {"this_property": ["r²SCAN+rVV10 finite-difference Γ-point phonons with their ground state (7 atoms, 108 k-points): 19 s on 16 vCPUs (AMD EPYC).", "r²SCAN DFPT permittivity and Born charges with their ground state (7 atoms, 108 k-points, further k-points of its own for the field's response): 17 s on 16 vCPUs (AMD EPYC).", "Together these used 9.6 vCPU-minutes."]}}